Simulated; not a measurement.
{"formula": "Ca2RhO4", "space_group": "Pbam", "property": "electric field gradients and quadrupole couplings", "method": {"name": "r²SCAN", "program": "dft", "known_error": "In our tests on 74 crystals, none a known magnet or with a U, 83 quadrupole couplings lay typically 10% from the measured ones, but small ones can be far off, and in four salts with nearly degenerate d orbitals Fe's Mössbauer splittings were mostly 1.6 to 3 times too large."}, "notes": ["The gradients are for atoms at rest. Vzz is the tensor's principal value of largest size. A coupling is the size of eQVzz/h, for the isotope's tabulated quadrupole moment Q (Stone, IAEA, INDC(NDS)-0833, 2021). A site's number counts its element's sites in the structure's order.", "The gradients are those of the magnetic state, whose order, uneven filling of the orbitals or slight distortion can give a site a gradient or an asymmetry that the structure's symmetry forbids. Where it makes a site's atoms differ, the largest is given. An NQR line leaves out the hyperfine field of that order, which would split it.", "The remaining notes are on the crystal's structure and ground state.", "Without a U, r²SCAN can turn an insulating oxide or halide with moments into a metal.", "r²SCAN can give a metal moments that are too large, or that the real one lacks, and can choose the wrong order."], "caution": "Some of these results are doubtful; see the notes after them.", "values": {"sites": {"Ca": {"Vzz_1e21_V_per_m2": 3.6, "asymmetry": 0.73, "isotope": "43Ca", "quadrupole_coupling_size_MHz": 3.55, "highest_NQR_line_MHz": 0.718}, "Rh": {"Vzz_1e21_V_per_m2": -1.14, "asymmetry": 0.58}, "O1": {"Vzz_1e21_V_per_m2": 6.53, "asymmetry": 1.0, "isotope": "17O", "quadrupole_coupling_size_MHz": 4.04, "highest_NQR_line_MHz": 1.07}, "O2": {"Vzz_1e21_V_per_m2": 8.04, "asymmetry": 0.16, "Vzz_axis": "towards a neighbouring Rh", "isotope": "17O", "quadrupole_coupling_size_MHz": 4.98, "highest_NQR_line_MHz": 1.49}}}, "structure": {"cell": {"a": 5.701, "b": 9.389, "c": 3.206}, "sites": [["Ca", "4g", 0.0829, 0.3172, 0], ["Rh", "2b", 0, 0, 0.5], ["O", "4g", 0.2124, 0.0475, 0], ["O", "4h", 0.1302, 0.8033, 0.5]], "relaxed_in": "r²SCAN", "starting_structure": "a calculated one from the Alexandria database"}, "ground_state": {"method": "r²SCAN", "program": "dft", "energy_above_hull_meV_per_atom": 16, "magnetic_order": "ferromagnetic", "kind_of_order_is_decided_in_this_method": false}, "notes_on_the_results": {"notes": ["By Löwdin's projections, O1's p orbital along the axis of Vzz holds 1.54 electrons, and the two across it 1.69 each on average; O2's p orbital along the axis of Vzz holds 1.54 electrons, and the two across it 1.72 each on average. These counts move charge from anions to cations, so they compare only between sites with like neighbours, and to about 0.03 electron. In our tests an imbalance of under 0.2 electron followed the gradient poorly.", "At Ca and Rh, a coarser mesh of k-points may change the gradient by up to a quarter, or by 0.04 × 10²¹ V/m² where it is small.", "Where the asymmetry is near 1, Vzz's sign and axis say little.", "The remaining notes are on the crystal's structure and ground state.", "The magnetic order is undecided, since the lowest states are too close to rank with confidence.", "The ground state leaves out spin–orbit coupling, which is strong on Rh, and can change or remove the moments, and with them the order and any gap."]}, "run_times": {"this_property": ["r²SCAN single point with electric field gradients, 2 runs (14 atoms, spin-polarised): 24 s (528 k-points) and 44 s (1,120 k-points) on 16 vCPUs (AMD EPYC).", "r²SCAN single point (14 atoms, 528 k-points, spin-polarised): 32 s on 16 vCPUs (AMD EPYC).", "Together these used 27 vCPU-minutes."]}}